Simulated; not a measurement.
{"formula": "CuGaO2", "space_group": "R-3m", "property": "the electronic and static permittivities, Born charges and optical vibrations at Γ", "method": {"name": "the dielectric response, starting from the crystal as relaxed in LDA", "program": "our DFT code", "run_in": "LDA", "as_run": ["Our DFT code calculated the response to a field and the vibrations at Γ by perturbation theory in LDA, for the relaxed crystal. The k-mesh may be coarse for the vibrations. It wasn't refined further, since a small error in their forces would change the static permittivity by under 4%."], "by_quantity": ["birefringence: LDA, of the electrons alone, at long wavelengths; in size", "refractive index: LDA, of the electrons alone, at long wavelengths"], "in_general": "Perturbation theory gives the electronic permittivity and, except in most magnets, the Born charges. Where it can't take the ground state's functional, another stands in. Harmonic vibrations give the ions' part. Against measurements, r²SCAN's electronic permittivity was typically 5% off (HSE06's 2%), at worst 31% high or 66% low, and the top frequency 3%. Across 120 crystals, r²SCAN's static permittivity was typically 4% off below 20, and 21% above. Our DFT code gives the electrons' response and force constants. A repeat uses VASP. Our own scripts take slopes where runs give only forces or Berry phases, impose symmetry and sum rules, find the modes, and apply Gonze and Lee's formulas."}, "notes": ["Our DFT code calculated the response to a field and the vibrations at Γ by perturbation theory in LDA, for the relaxed crystal. The k-mesh may be coarse for the vibrations. It wasn't refined further, since a small error in their forces would change the static permittivity by under 4%."], "values": {"electronic_permittivity": 5.98, "static_permittivity": 10.3, "refractive_index": 2.446, "birefringence": 0.311, "lowest_optical_vibration_at_Γ_in_cm⁻¹": 135, "highest_vibration_at_Γ_without_the_longitudinal_shift_in_cm⁻¹": 732, "highest_vibration_at_Γ_with_the_longitudinal_shift_in_cm⁻¹": 763}, "structure": {"cell": {"a": 2.936, "c": 16.923}, "sites": [["Cu", "3a", 0, 0, 0], ["Ga", "3b", 0, 0, 0.5], ["O", "6c", 0, 0, 0.1074]], "relaxed_in": "LDA", "starting_structure": "a calculated one from the Materials Project"}, "notes_on_the_results": {"notes": ["Electronic permittivity ε∞, with the ions held: 6.48 in the plane of a and b and 4.99 along c, with a mean of 5.98. Well below the gap and above the vibrations, the mean gives a refractive index of 2.446, and the birefringence is 0.311, with the lower index for a field along c.", "Born charges in e, as means over directions: Cu +0.98 (principal values +0.73, +0.73 and +1.49), Ga +3.19 (principal values +2.80, +3.39 and +3.39), O −2.09.", "Static permittivity, with the ions free and the cell held: 11.8 in the plane of a and b and 7.33 along c, with a mean of 10.3. Of the 4.30 that the ions add to the mean, 3.52 comes from the vibration at 395 cm⁻¹ (kinetic energy 76% O and 23% Ga) and 0.62 from that at 648 cm⁻¹ (79% O and 17% Cu). The lowest vibration that adds 0.1 or more is at 353 cm⁻¹ (53% Ga and 45% Cu), and adds 0.16. The polar vibrations' mean frequency, weighted by what each adds and taken over inverse squares, is 412 cm⁻¹.", "Optical vibrations at Γ, without the longitudinal shift, in cm⁻¹: 135* (×2), 353*, 372 (×2), 395* (×2), 648*, 732. Those marked * are infrared-active. The lowest one's kinetic energy is 60% Cu and 35% Ga, and the highest one's 100% O. With the field that a long polar wave brings, the highest frequency in any direction is 763 cm⁻¹, and that vibration's kinetic energy is 80% O and 12% Cu."]}, "run_times": {"this_calculation": ["Our DFT code, LDA DFPT Γ-point phonons, permittivity and Born charges with their ground state (4 atoms, 432 k-points, 432-point k-mesh for the density and further k-points of its own for the field's response): 12 s on 4 vCPUs (AMD EPYC)."]}}